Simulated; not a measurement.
{"formula": "FeCoB2", "space_group": "Pmc2_1", "property": "altermagnetism and spin splitting", "method": {"name": "r²SCAN", "program": "dft", "known_error": "Its classing of a given order agreed with a second analysis for all 137 antiferromagnets in our tests, so it is as sure as the calculated order and structure."}, "notes": ["The remaining notes are on the crystal's structure and ground state.", "r²SCAN puts the magnetic metals Cr, Fe and Co too low in energy beside many of their compounds, so one that has been made can seem unstable, most of all where that element is among its competing phases.", "r²SCAN can give a metal moments that are too large, or that the real one lacks, and can choose the wrong order."], "caution": "The crystal's structure or ground state is in some doubt; see the notes after the results.", "values": {"is_altermagnet": false, "largest_spin_moment_within_a_sphere_μB": 1.76, "best_other_order_less_best_altermagnet_meV_per_magnetic_atom": -37}, "structure": {"cell": {"a": 2.974, "b": 3.954, "c": 5.296}, "sites": [["Fe", "2a", 0, 0.1219, 0], ["Co", "2b", 0.5, 0.3709, 0.3553], ["B", "2a", 0, 0.3803, 0.6423], ["B", "2b", 0.5, 0.1385, 0.7118]], "relaxed_in": "r²SCAN", "starting_structure": "a calculated one from the Materials Project"}, "ground_state": {"method": "r²SCAN", "program": "dft", "energy_above_hull_meV_per_atom": 41, "magnetic_order": "antiferromagnetic", "kind_of_order_is_decided_in_this_method": false}, "notes_on_the_results": {"notes": ["In the calculated order, spins are opposed in half of the Fe–Fe pairs at 2.82 Å and in none at 2.97 Å. The real crystal's pattern can be another.", "It isn't an altermagnet, since a translation takes one spin's atoms to the other's, which makes the two spins' bands the same at every k-point. Of the orders that were searched, the best altermagnet lies 37 meV per Fe higher. That compares the best order of each sort on the structure and k-points of the search's rougher runs, and so leaves out what each gains by relaxing.", "The remaining notes are on the crystal's structure and ground state.", "The magnetic order is undecided, since the lowest states are too close to rank with confidence."]}}